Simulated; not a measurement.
{"formula": "Pd2ZrAl", "space_group": "Fm-3m", "property": "phonon-limited electrical resistivity", "method": {"name": "An attempt at harmonic phonons and their coupling to the electrons by linear response in r²SCAN, without spin–orbit coupling", "program": "dft", "known_error": "In our tests, several metals that have been made had an imaginary phonon in PBEsol, and of the 48 that didn't, three had one in r²SCAN."}, "notes": ["The remaining notes are on the crystal's structure and ground state.", "A real form can lie above another if it is made at high pressure or temperature. DFT can also misrank two forms, as r²SCAN puts rutile above anatase, and hcp Co above bcc."], "caution": "The crystal's structure or ground state is in some doubt; see the notes after the results.", "structure": {"cell": {"a": 6.423}, "sites": [["Pd", "8c", 0.25, 0.25, 0.25], ["Zr", "4a", 0, 0, 0], ["Al", "4b", 0.5, 0.5, 0.5]], "relaxed_in": "r²SCAN", "starting_structure": "a calculated one from the Materials Project"}, "values": {"resistivity_300K_microohm_cm": null}, "ground_state": {"method": "r²SCAN", "program": "dft", "energy_above_hull_meV_per_atom": 27, "magnetic_order": "none"}, "notes_on_the_results": {"notes": ["No value is given. In r²SCAN it has an imaginary harmonic phonon, of 4.0i meV at q = (0.67, 0.67, 0) in the reciprocal axes of the cell that is given. The crystal may distort, or be held by its atoms' own motion, or the functional may be wrong. A mode this small can also come from too few k-points. In that phonon, Pd has 75% of the atoms' mean square displacement and Zr 20%. Of the mean square motion between Pd and its nearest neighbours (Al and Zr), 7% is along the bonds and the rest across them.", "The remaining notes are on the crystal's structure and ground state.", "The crystal lies 27 meV per atom above another structure of this formula, one from OQMD in space group P6_3/mmc."]}, "run_times": {"this_property": ["r²SCAN single point (4 atoms, 5×5×5 k-mesh): 3 s on 4 vCPUs (Intel Xeon 6975P-C).", "r²SCAN relaxation, 2 runs (4 atoms, 2 steps): 4 s (8×8×8 k-mesh) and 11 s (15×15×15 k-mesh) on 4 vCPUs.", "r²SCAN DFPT electron–phonon coupling with its ground state, Boltzmann resistivity and Eliashberg equations, stopped early after an imaginary phonon (4 atoms, 9×9×9 k-mesh, 3×3×3 q-mesh): 41 s on 16 vCPUs (AMD EPYC).", "Together these used 12 vCPU-minutes."]}}